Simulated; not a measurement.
{"formula": "Sr2In2O5", "space_group": "C2/m", "property": "large polarons", "method": {"name": "r²SCAN, by Fröhlich's model and Feynman's solution of it, from the band masses, the Born charges and the vibrations at Γ", "program": "dft", "known_error": "In our tests on six simple semiconductors and halides, the electrons' coupling lay within 20% of the value that follows from measurements in five (listed by Devreese, arXiv:cond-mat/0004497) and was half of it in CuCl (whose measured phonon we took from memory), and holes, edges of d or f bands and compounds of Pb, Bi or Po weren't tested."}, "notes": ["Spin–orbit coupling is left out. Where an edge is made of the levels of In, other than s levels, it can change that carrier's mass severalfold, and the other values change with the mass.", "Masses are in electron masses, at the polar phonons' energy from each band edge, and α is the Fröhlich coupling. The model leaves out short-range forces, which can trap a carrier whatever its α.", "Here k is in the reciprocal vectors of the cell that is given.", "The remaining notes are on the crystal's structure and ground state.", "The gap of an oxide of Zn, Cd, In or tetravalent Sn in r²SCAN is often half the real one."], "caution": "The crystal's structure or ground state is in some doubt; see the notes after the results.", "structure": {"cell": {"a": 11.621, "b": 4.124, "c": 6.694, "beta": 123.84}, "sites": [["Sr", "4i", 0.3756, 0, 0.7252], ["In", "4i", 0.1117, 0, 0.8079], ["O", "2a", 0, 0, 0], ["O", "4i", 0.122, 0, 0.4998], ["O", "4i", 0.3497, 0, 0.0836]], "relaxed_in": "r²SCAN", "starting_structure": "a calculated one from the Alexandria database"}, "values": {"electron_frohlich_coupling": 1.44, "electron_polaron_binding_meV": 89, "electron_polaron_mass_m_e": 0.38, "hole_frohlich_coupling": null, "hole_polaron_binding_meV": null, "hole_polaron_mass_m_e": null, "mean_longitudinal_polar_phonon_meV": 61}, "ground_state": {"method": "r²SCAN", "program": "dft", "energy_above_hull_meV_per_atom": 87, "magnetic_order": "none"}, "notes_on_the_results": {"notes": ["ε∞ is 4.02 and ε₀ is 14.0, and 1/ε∞ − 1/ε₀, as a mean over directions, is 0.176. The longitudinal polar modes that screen most lie between 48 and 74 meV.", "Electrons, at Γ: the conductivity mass is 0.29, and α uses ⟨√m⟩² = 0.29. Summed over the polar modes, α is 1.44, and with a mean phonon of 61 meV the length √(ħ/2mω) is 14.6 Å. The polaron is bound by 88.9 meV, and its mass is 0.38.", "Holes, at the zone-boundary point k = (0.5, 0.5, −0.5): the conductivity mass is 1.5, and α uses ⟨√m⟩² = 2.2. Summed over the polar modes, α is 3.98, and with a mean phonon of 61 meV the length √(ħ/2mω) is 5.3 Å. The polaron is bound by 255 meV, and its mass is 5.5. With the band's anisotropy, the coupling is taken to add to the polaron's mass as α = 4.89 would in a round band. By direction and band, the masses run from about 0.81 to 19 or more, so one mass stands for them only roughly. So heavy a carrier, with so short a length, may really be a small polaron, which this model doesn't describe. None of these numbers for the holes counts as a value, since in r²SCAN another valley at the zone-boundary point k = (0, 0, 0.5), or a flat stretch of the band, lies within 0.05 eV of their edge, and the model leaves that out.", "The remaining notes are on the crystal's structure and ground state.", "Another structure of this formula, a measured one (COD 2002271) in space group Ima2, lies 41 meV per atom below the crystal."]}, "run_times": {"this_property": ["r²SCAN DFPT Γ-point phonons, permittivity and Born charges with their ground state (9 atoms, 120 k-points, further k-points of its own for the field's response): 32 s on 16 vCPUs (AMD EPYC).", "r²SCAN single point with band energies, 4 runs (9 atoms, 72 k-points): from 8 s (bands at 21 k-points) to 13 s (bands at 105 k-points) on 4 vCPUs (AMD EPYC), summing to 42 s.", "r²SCAN single point with band energies (9 atoms, 72 k-points, bands at 189 k-points): 8 s on 16 vCPUs (AMD EPYC).", "Together these used 13 vCPU-minutes."]}}